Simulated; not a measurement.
{"formula": "Ba5(BO3)3Br", "space_group": "C222_1", "property": "electric field gradients and quadrupole couplings", "method": {"name": "r²SCAN", "program": "dft", "known_error": "In our tests on 74 crystals, 83 quadrupole couplings of various elements lay typically 10% from the measured ones, and within 25% four times in five, though small ones can be far off."}, "notes": ["The gradients are for atoms at rest. Vzz is the tensor's principal value of largest size. A coupling is the size of eQVzz/h, for the isotope's tabulated quadrupole moment Q (Stone, IAEA, INDC(NDS)-0833, 2021). A site's number counts its element's sites in the structure's order.", "The remaining notes are on the crystal's structure and ground state.", "The gap in r²SCAN is typically 20 to 30% too narrow, by our tests."], "values": {"sites": {"Ba1": {"Vzz_1e21_V_per_m2": 10.8, "asymmetry": 0.6, "isotope": "137Ba", "quadrupole_coupling_size_MHz": 61.9, "highest_NQR_line_MHz": 32.8}, "Ba2": {"Vzz_1e21_V_per_m2": -10.2, "asymmetry": 0.76, "isotope": "137Ba", "quadrupole_coupling_size_MHz": 58.1, "highest_NQR_line_MHz": 31.7}, "Ba3": {"Vzz_1e21_V_per_m2": -15.9, "asymmetry": 0.04, "isotope": "137Ba", "quadrupole_coupling_size_MHz": 90.8, "highest_NQR_line_MHz": 45.4}, "Ba4": {"Vzz_1e21_V_per_m2": -9.26, "asymmetry": 0.6, "isotope": "137Ba", "quadrupole_coupling_size_MHz": 52.8, "highest_NQR_line_MHz": 28.0}, "B1": {"Vzz_1e21_V_per_m2": 2.57, "asymmetry": 0.13, "isotope": "11B", "quadrupole_coupling_size_MHz": 2.52, "highest_NQR_line_MHz": 1.26}, "B2": {"Vzz_1e21_V_per_m2": 2.63, "asymmetry": 0.03, "isotope": "11B", "quadrupole_coupling_size_MHz": 2.59, "highest_NQR_line_MHz": 1.29}, "O1": {"Vzz_1e21_V_per_m2": -5.72, "asymmetry": 0.46, "isotope": "17O", "quadrupole_coupling_size_MHz": 3.54, "highest_NQR_line_MHz": 1.02}, "O2": {"Vzz_1e21_V_per_m2": -5.16, "asymmetry": 0.71, "isotope": "17O", "quadrupole_coupling_size_MHz": 3.19, "highest_NQR_line_MHz": 0.886}, "O3": {"Vzz_1e21_V_per_m2": -5.76, "asymmetry": 0.64, "isotope": "17O", "quadrupole_coupling_size_MHz": 3.57, "highest_NQR_line_MHz": 1.0}, "O4": {"Vzz_1e21_V_per_m2": -5.67, "asymmetry": 0.63, "isotope": "17O", "quadrupole_coupling_size_MHz": 3.51, "highest_NQR_line_MHz": 0.987}, "O5": {"Vzz_1e21_V_per_m2": -6.1, "asymmetry": 0.48, "isotope": "17O", "quadrupole_coupling_size_MHz": 3.77, "highest_NQR_line_MHz": 1.09}, "Br": {"Vzz_1e21_V_per_m2": -2.62, "asymmetry": 0.05, "Vzz_axis": "along a", "isotope": "79Br", "quadrupole_coupling_size_MHz": 19.6, "highest_NQR_line_MHz": 9.78}}}, "structure": {"cell": {"a": 10.537, "b": 14.842, "c": 8.071}, "sites": [["Ba", "4a", 0.2417, 0, 0], ["Ba", "4b", 0, 0.3599, 0.25], ["Ba", "4b", 0, 0.6385, 0.25], ["Ba", "8c", 0.1394, 0.1314, 0.4334], ["B", "4a", 0.6236, 0, 0], ["B", "8c", 0.192, 0.2091, 0.0299], ["O", "4a", 0.4913, 0, 0], ["O", "8c", 0.1201, 0.1489, 0.1198], ["O", "8c", 0.1402, 0.2914, 0.9861], ["O", "8c", 0.1829, 0.3124, 0.4878], ["O", "8c", 0.186, 0.4995, 0.8494], ["Br", "4b", 0, 0.9433, 0.25]], "relaxed_in": "r²SCAN", "starting_structure": "a calculated one from the Materials Project"}, "ground_state": {"method": "r²SCAN", "program": "dft", "energy_above_hull_meV_per_atom": 0, "magnetic_order": "none"}, "notes_on_the_results": {"notes": ["Among the atoms of Br, Vzz lies along 2 different directions.", "By Löwdin's projections, Br's p orbital along the axis of Vzz holds 1.80 electrons, and the two across it 1.78 each on average. These counts move charge from anions to cations, so they compare only between sites with like neighbours, and to about 0.03 electron. In our tests an imbalance of under 0.2 electron followed the gradient poorly."]}, "run_times": {"this_property": ["r²SCAN single point with electric field gradients (36 atoms, 72 k-points): 22 s on 16 vCPUs (AMD EPYC).", "r²SCAN single point (36 atoms, 72 k-points): 36 s on 16 vCPUs (AMD EPYC).", "Together these used 15 vCPU-minutes."]}}